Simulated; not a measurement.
{"formula": "Rh2IrAl8", "space_group": "Cm", "property": "relaxed structure and formation energy", "method": {"name": "r²SCAN", "program": "dft", "known_error": "On alloys and other crystals with few anions or none in our tests, it missed measured formation enthalpies by 0.05 eV per atom and volumes by 1.5% on average. Its competing phases and elements may have used any of our builds. Put on one zero, their energies agreed within 0.13 meV per atom in nine of ten, but about one magnetic run in fifty ended in another state."}, "notes": ["The values with spin–orbit coupling rest on a further run, with no atom moved. All the others leave it out.", "The hull is built from a list of measured and predicted phases of these elements, in the same method. Most of those were relaxed by a learned potential and then loosely by DFT, which in a few left the potential's cell as it was.", "In our tests the cohesive energies of 22 transition metals missed by 0.4 eV per atom on average, and a compound carries its elements' errors in proportion.", "The states at the Fermi level are averaged over about 0.1 eV.", "A label such as Rh1 counts that element's sites, in the structure's order.", "The formation energy is relative to fcc Rh, fcc Ir and fcc Al.", "Our list of phases has no other structure of this formula, so none was compared."], "values": {"formation_energy_eV_per_atom": -0.662, "energy_above_hull_meV_per_atom": 115, "cohesive_energy_eV_per_atom": 4.91, "band_gap_eV": 0.0, "states_at_fermi_level_per_eV_per_atom": 0.3, "unenhanced_sommerfeld_coefficient_mJ_per_K2_per_mol_of_atoms": 0.71, "density_g_per_cm3": 6.0, "volume_Å3_per_atom": 15.44, "magnetic_order": "none", "formation_energy_with_spin_orbit_eV_per_atom": -0.656, "band_gap_with_spin_orbit_eV": 0.0, "states_at_fermi_level_with_spin_orbit_per_eV_per_atom": 0.31, "dimensions_of_bonding": 3, "is_polar": true, "nearest_neighbours_Å": {"Rh–Al": 2.47, "Ir–Al": 2.56}, "neighbours": {"Rh1": "10 Al at 2.55 to 2.87 Å", "Rh2": "8 Al at 2.47 to 2.51 Å [cube]", "Ir": "10 Al at 2.56 to 2.82 Å", "Al1": "2 Ir at 2.57 Å, 2 Rh at 2.60 and 2.65 Å and 6 Al at 2.66 to 2.96 Å", "Al2": "2 Rh at 2.51 and 2.57 Å, 2 Ir at 2.62 Å and 7 Al at 2.63 to 2.96 Å", "Al3": "1 Rh at 2.47 Å, 8 Al at 2.63 to 3.05 Å and 2 Ir at 2.82 Å", "Al4": "3 Rh (1 at 2.48 and 2 at 2.87 Å) and 8 Al at 2.64 to 3.01 Å", "Al5": "3 Rh (1 at 2.50 and 2 at 2.62 Å), 1 Ir at 2.58 Å and 7 Al at 2.64 to 2.94 Å", "Al6": "2 Rh at 2.56 Å, 2 Ir at 2.62 and 2.65 Å and 6 Al at 2.66 to 2.94 Å", "Al7": "2 Rh at 2.51 Å, 1 Ir at 2.56 Å and 8 Al at 2.74 to 3.01 Å", "Al8": "3 Rh (2 at 2.50 and 1 at 2.55 Å) and 8 Al at 2.74 to 3.05 Å"}, "shortest_distances_of_other_pairs_Å": {"Rh–Ir": 3.29}, "lowest_mixture_of_other_formulas": [{"formula": "Rh2Al5", "space_group": "P6_3/mmc", "share_of_atoms": 0.636, "formation_energy_eV_per_atom": -0.797, "structure_is_from": "the Materials Project"}, {"formula": "IrAl3", "space_group": "P6_3/mmc", "share_of_atoms": 0.364, "formation_energy_eV_per_atom": -0.742, "structure_is_from": "the Materials Project"}], "energy_above_that_mixture_meV_per_atom": 115}, "structure": {"cell": {"a": 16.806, "b": 4.193, "c": 5.028, "beta": 106.49}, "sites": [["Rh", "2a", 0, 0, 0], ["Rh", "2a", 0.3101, 0, 0.2124], ["Ir", "2a", 0.6207, 0, 0.4374], ["Al", "2a", 0.0474, 0, 0.5498], ["Al", "2a", 0.1589, 0, 0.1864], ["Al", "2a", 0.2205, 0, 0.7289], ["Al", "2a", 0.3954, 0, 0.7049], ["Al", "2a", 0.4613, 0, 0.2489], ["Al", "2a", 0.5714, 0, 0.8876], ["Al", "2a", 0.7716, 0, 0.4224], ["Al", "2a", 0.8491, 0, 0.0096]], "relaxed_in": "r²SCAN", "before_relaxation": {"source": "a calculated one from the Alexandria database", "space_group": "Cm", "cell": {"a": 16.787, "b": 4.19, "c": 5.174, "beta": 106.96}, "sites": [["Rh", "2a", 0, 0, 0], ["Rh", "2a", 0.3146, 0, 0.2397], ["Ir", "2a", 0.6287, 0, 0.4879], ["Al", "2a", 0.0454, 0, 0.5655], ["Al", "2a", 0.1624, 0, 0.2355], ["Al", "2a", 0.2192, 0, 0.7749], ["Al", "2a", 0.4053, 0, 0.7142], ["Al", "2a", 0.4669, 0, 0.2538], ["Al", "2a", 0.582, 0, 0.9246], ["Al", "2a", 0.7777, 0, 0.4508], ["Al", "2a", 0.8515, 0, 0.0337]]}}, "notes_on_the_results": {"notes": ["DFT reaches this structure both by itself and after a learned potential has taken the relaxation's first steps. No distortion of lower symmetry was looked for, except any that an order of spins or orbitals brings, so the crystal may be unstable against one.", "No lower state came from starting with parallel or opposed spins."]}, "run_times": {"relaxation_and_ground_state": ["The learned potential PET-MAD, first guess at the structure, which DFT may not use (11 atoms): 12 s on 4 vCPUs (Intel Xeon).", "r²SCAN single point, 6 runs (11 atoms): from 15 s (225 k-points, light settings) to 30 s (64 k-points, spin-polarised) on 4 vCPUs (Intel Xeon), summing to 2.4 min.", "r²SCAN single point, 7 runs: from 5 s (11 atoms, 225 k-points, spin-polarised, light settings) to 46 s (22 atoms, 144 k-points, spin-polarised, light settings) on 16 vCPUs, summing to 2.9 min.", "r²SCAN relaxation, 2 runs (11 atoms): 21 s (243 k-points, 7 steps) and 32 s (100 k-points, 6 steps) on 16 vCPUs (Intel Xeon).", "r²SCAN single point with band energies (11 atoms, 280 k-points, bands at 341 k-points): 18 s on 16 vCPUs (Intel Xeon).", "r²SCAN single point with density of states (11 atoms, 120 k-points, 960-point k-mesh for the density of states): 16 s on 16 vCPUs (Intel Xeon).", "r²SCAN+SOC single point with density of states (11 atoms, 120 k-points, 960-point k-mesh for the density of states): 26 s on 16 vCPUs (AMD EPYC).", "Together these used 87 vCPU-minutes."]}}